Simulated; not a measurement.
{"material": "MnAs on AlP(001)", "family": "semiconductors under one contact", "design": {"semiconductor": "AlP", "face": "(001)", "contact": "MnAs"}, "method": "Our DFT code. The contact is strained by up to 7% to fit the semiconductor's face, in up to eight orientations. For each, the learned potential PET-MAD searches where the two crystals end and how their outer atoms lie. Cells are ranked by its interface energy plus its energy for straining 1 nm of the contact. The lowest four, of those within 0.4 J/m² of the lowest, are relaxed in r²SCAN with PAW at 480 eV. Each alternates semiconductor and contact, with no vacuum and two interfaces, which are searched separately. Unless the face is polar, its barrier is the mean of the two. The electrostatic potential in the semiconductor's middle places the bulk's HSE06 band edges against r²SCAN's Fermi level, and the result is the mean over the cells. A cell's k-mesh is shifted to leave out the zone's centre and its other high-symmetry points, so that r²SCAN's narrow gap holds the Fermi level back less. VASP supplied the edges' small steps from the k-mesh to the true extrema, and the valence edge's rise by spin–orbit coupling.", "check_against_measurements": {"summary": "The calculated electron barriers were compared with 84 published values, for cleanly laid metals and a few silicides on 16 semiconductors, and their difference between two semiconductors under one contact was 0.42 eV off (root mean square), or 0.38 eV without two partly finished cases. Diamond, SiC, GaN and ZnO were then set aside, as their barriers had been 0.6 to 1.2 eV off in separate checks of changing the contact, and on the other eleven it was 0.30 eV off, against 0.58 eV for predicting none, with barriers that were 0.16 eV too low on average, and nearly 0.4 eV on ZnS, ZnTe and CdTe. The difference between two contacts on one III–V crystal was worse than predicting none, and so was that between two nitrides or other such compounds on Si or Ge. On Ge, counting a later comparison, six of the seven contacts that were calculated under 0.35 eV measure 0.49 to 0.60. The ordered alloys, InAs, GaSb, AlSb, AlP, BP, BAs, BeTe, CdSe, the polar faces of CdS, compound contacts on any of these but Si and Ge, hole barriers, interface energies and the effect of changing the face are unchecked.", "properties": {"electron barrier": {"bar": "missed, with an error in a change of 0.42 eV, against a bar of 0.40 and 1.50 for predicting no change, once two partly finished cases are counted", "least_change_taken_as_resolved": "0.45 eV"}}, "failed": {"a barrier's change between two contacts on one III–V crystal": "an error in a change of 0.22 eV, against a bar of 0.40 and 0.17 for predicting no change", "a barrier's change between two nitrides or other such compounds on Si or Ge": "an error in a change of 0.36 eV, against a bar of 0.40 and 0.26 for predicting no change"}}, "no_result": "2 of its 2 cells gave no result, as their electrons didn't reach self-consistency, their distances or energies were impossible, or their runs were lost.", "run_times": ["structure search with the learned potential PET-MAD, 2 runs (126 to 176 atoms): 732 to 976 s each on 16 vCPUs (AMD EPYC)."]}